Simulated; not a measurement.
{"formula": "Tl4U3PuSe8", "space_group": "R-3m", "property": "Bader charges", "method": {"name": "r²SCAN+rVV10, with Bader's analysis of the density", "program": "our DFT code", "known_error": "In our tests on over 100 crystals, our DFT code's and VASP's mean charges of an element differed by 0.01 e in the median, and by about 0.3 e at most, in perchlorates, where our DFT code's match a calculation with all the electrons."}, "notes": ["A Bader charge is not an oxidation state: in a salt it's usually smaller, and in an alloy it also counts how the atoms share the space.", "Our own script averages the atoms' charges, and gives any maximum of the density on a bond between two like atoms of a non-metal or metalloid to those atoms.", "Electrons between the atoms, as in an electride, count as an atom's unless the density has a maximum there.", "The values leave out spin–orbit coupling.", "The remaining notes are on the crystal's structure and ground state.", "A partly filled 5f shell has several states in r²SCAN, and a calculation can end in one that is up to 0.1 eV per atom above the lowest, with another gap and another ranking of the magnetic orders.", "The ground state's moments on uranium and plutonium are the spins alone, without the orbital moments that spin–orbit coupling brings. The real moments on uranium and plutonium, and their order, may be quite different, or they may vanish.", "r²SCAN puts the filled 5f levels of uranium and plutonium too high and the empty ones too low, which can close a gap, and then makes its magnetic order unreliable.", "r²SCAN+rVV10 can give a metal moments that are too large, or that the real one lacks, and can choose the wrong order."], "caution": "The crystal's structure or ground state is in some doubt; see the notes after the results.", "structure": {"cell": {"a": 8.49, "c": 23.06}, "sites": [["Tl", "3a", 0, 0, 0], ["Tl", "9e", 0.5, 0, 0], ["U", "9d", 0.5, 0, 0.5], ["Pu", "3b", 0, 0, 0.5], ["Se", "6c", 0, 0, 0.2374], ["Se", "18h", 0.1659, 0.8341, 0.0966]], "relaxed_in": "r²SCAN+rVV10", "starting_structure": "a calculated one from the Alexandria database"}, "values": {"mean_charges_e": {"Tl": 0.55, "U": 1.82, "Pu": 1.64, "Se": -1.16}, "mean_basin_volumes_Å3": {"Tl": 31.3, "U": 22.5, "Pu": 22.1, "Se": 33.1}}, "ground_state": {"method": "r²SCAN+rVV10", "program": "our DFT code", "energy_above_hull_meV_per_atom": 4, "magnetic_order": "ferromagnetic", "kind_of_order_is_decided_in_this_method": false}, "notes_on_the_results": {"notes": ["The remaining notes are on the crystal's structure and ground state.", "A distortion to a lower symmetry strains the crystal by up to 0.3%, which is averaged out in the structure that is given."]}, "run_times": {"this_property": ["Our DFT code, r²SCAN+rVV10 single point with Bader charges, with its SCF unconverged (16 atoms, 8×8×8 k-mesh, spin-polarised): 16 min on 16 vCPUs (AMD EPYC).", "Our DFT code, r²SCAN+rVV10 single point with Bader charges (16 atoms, 8×8×8 k-mesh, spin-polarised): 42 min on 32 vCPUs (Intel Xeon).", "Together these used 27 vCPU-hours."]}}